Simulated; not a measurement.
{"formula": "Ca2Pd3Sb4", "space_group": "I4/mmm", "property": "relaxed structure and formation energy", "method": {"name": "r²SCAN", "program": "dft", "known_error": "On compounds other than oxides and halides in our tests, it missed measured formation enthalpies by 0.06 eV per atom and volumes by 1.6% on average. Its competing phases and elements may have used one too. Put on one zero, their energies agreed within 0.13 meV per atom in nine of ten, but about one magnetic run in fifty ended in another state."}, "notes": ["A learned potential took the relaxation's first steps, and DFT finished it. No distortion of lower symmetry was looked for, except any that an order of spins or orbitals brings, so the crystal may be unstable against one.", "The values with spin–orbit coupling rest on a further run, with no atom moved. All the others leave it out.", "The hull is built from a list of measured and predicted phases of these elements, in the same method. Most of those were relaxed by a learned potential and then loosely by DFT, which in a few left the potential's cell as it was.", "In our tests the cohesive energies of 22 transition metals missed by 0.4 eV per atom on average, and a compound carries its elements' errors in proportion.", "The states at the Fermi level are averaged over about 0.1 eV.", "A label such as Ca1 counts that element's sites, in the structure's order.", "Our list of phases has no other structure of this formula, so none was compared."], "values": {"formation_energy_eV_per_atom": -0.771, "energy_above_hull_meV_per_atom": 20, "cohesive_energy_eV_per_atom": 3.73, "band_gap_eV": 0.0, "states_at_fermi_level_per_eV_per_atom": 0.41, "unenhanced_sommerfeld_coefficient_mJ_per_K2_per_mol_of_atoms": 0.96, "density_g_per_cm3": 6.96, "volume_Å3_per_atom": 23.49, "magnetic_order": "none", "formation_energy_with_spin_orbit_eV_per_atom": -0.766, "band_gap_with_spin_orbit_eV": 0.0, "states_at_fermi_level_with_spin_orbit_per_eV_per_atom": 0.4, "dimensions_of_bonding": 3, "is_polar": false, "nearest_neighbours_Å": {"Pd–Sb": 2.6, "Ca–Pd": 3.24, "Ca–Sb": 3.27}, "neighbours": {"Ca1": "4 Pd at 3.24 Å and 8 Sb (4 at 3.27 and 4 at 3.46 Å) [distorted cuboctahedron]", "Ca2": "8 Sb (4 at 3.40 and 4 at 3.63 Å) and 8 Pd (4 at 3.46 and 4 at 3.47 Å) [1 more Sb at 4.08 Å]", "Pd1": "4 Sb at 2.73 Å, 4 Pd at 3.18 Å and 4 Ca at 3.24 Å", "Pd2": "4 Sb at 2.66 Å, 4 Pd at 3.18 Å and 4 Ca at 3.47 Å", "Pd3": "5 Sb (1 at 2.60 and 4 at 2.69 Å) and 4 Ca at 3.46 Å", "Sb1": "5 Pd (1 at 2.60 and 4 at 2.66 Å) and 4 Ca at 3.40 Å", "Sb2": "4 Pd at 2.73 Å, 1 Sb at 3.11 Å and 4 Ca at 3.27 Å", "Sb3": "2 Pd at 2.69 Å (113° apart), 4 Sb at 3.18 Å and 4 Ca (2 at 3.46 and 2 at 3.63 Å)"}, "lowest_mixture_of_other_formulas": [{"formula": "CaPdSb", "space_group": "Pnma", "share_of_atoms": 0.667, "formation_energy_eV_per_atom": -1.014, "structure_is_from": "the Materials Project"}, {"formula": "PdSb2", "space_group": "Pa-3", "share_of_atoms": 0.333, "formation_energy_eV_per_atom": -0.344, "structure_is_from": "the Materials Project"}], "energy_above_that_mixture_meV_per_atom": 20}, "structure": {"cell": {"a": 4.491, "c": 41.924}, "sites": [["Ca", "4e", 0, 0, 0.0558], ["Ca", "4e", 0, 0, 0.1868], ["Pd", "4c", 0, 0.5, 0], ["Pd", "4d", 0, 0.5, 0.25], ["Pd", "4e", 0, 0, 0.3461], ["Sb", "4e", 0, 0, 0.2842], ["Sb", "4e", 0, 0, 0.4629], ["Sb", "8g", 0, 0.5, 0.1187]], "relaxed_in": "r²SCAN", "before_relaxation": {"source": "a calculated one from the Materials Project", "space_group": "I4/mmm", "cell": {"a": 4.515, "c": 42.297}, "sites": [["Ca", "4e", 0, 0, 0.0555], ["Ca", "4e", 0, 0, 0.1875], ["Pd", "4c", 0, 0.5, 0], ["Pd", "4d", 0, 0.5, 0.25], ["Pd", "4e", 0, 0, 0.3461], ["Sb", "4e", 0, 0, 0.2844], ["Sb", "4e", 0, 0, 0.4628], ["Sb", "8g", 0, 0.5, 0.1182]]}}, "notes_on_the_results": {"notes": ["The formation energy is relative to fcc Ca, fcc Pd (ferromagnetic in r²SCAN, unlike the real metal; the moments lower it by about 10 meV per atom) and rhombohedral Sb.", "The relaxed crystal is itself among the listed phases, one from the Materials Project, and the Materials Project or the COD lists a sample in its space group.", "No lower state came from starting with parallel or opposed spins."]}, "run_times": {"relaxation_and_ground_state": ["r²SCAN single point, 8 runs (18 atoms): from 13 s (81 k-points, light settings) to 27 s (81 k-points, spin-polarised, light settings) on 4 vCPUs (AMD EPYC), summing to 2.3 min.", "r²SCAN single point, 4 runs: from 15 s (18 atoms, 256 k-points) to 66 s (36 atoms, 100 k-points, spin-polarised, light settings) on 16 vCPUs (AMD EPYC), summing to 2.5 min.", "r²SCAN relaxation (18 atoms, 121 k-points, 5 steps): 17 s on 16 vCPUs (AMD EPYC).", "r²SCAN single point with band energies (18 atoms, 121 k-points, bands at 71 k-points): 20 s on 16 vCPUs (AMD EPYC).", "r²SCAN single point with density of states (18 atoms, 49 k-points, 392-point k-mesh for the density of states): 12 s on 16 vCPUs (AMD EPYC).", "r²SCAN+SOC single point with density of states (18 atoms, 49 k-points, 392-point k-mesh for the density of states): 51 s on 16 vCPUs (AMD EPYC).", "Together these used 76 vCPU-minutes."]}}